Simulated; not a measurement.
{"formula": "CePa2O7", "space_group": "R-3m", "property": "Bader charges", "method": {"name": "r²SCAN, with Bader's analysis of the density", "program": "our DFT code", "known_error": "In our tests on over 100 crystals, our DFT code's and VASP's mean charges of an element differed by 0.01 e in the median, and by about 0.3 e at most, in perchlorates, where our DFT code's match a calculation with all the electrons."}, "notes": ["Sites are numbered by element in the order of the structure's list, and are given only where an element's atoms differ by 0.05 e or more.", "A Bader charge is not an oxidation state: in a salt it's usually smaller, and in an alloy it also counts how the atoms share the space.", "Our own script averages the atoms' charges, and gives any maximum of the density on a bond between two like atoms of a non-metal or metalloid to those atoms.", "The values leave out spin–orbit coupling.", "The remaining notes are on the crystal's structure and ground state.", "Few compounds of Pa have been made, so a missing competing phase is likelier than usual.", "Where empty 5f levels set the gap, that in r²SCAN can be far narrower than a hybrid functional's, and we haven't tested it against measurement.", "With spin–orbit coupling a gap in r²SCAN is usually too narrow, so it needn't be nearer the real one than the gap without."], "values": {"mean_charges_e": {"Ce": 2.4, "Pa": 3.01, "O": -1.2}, "charges_of_unlike_sites_e": {"O1": -1.13, "O2": -1.22, "O3": -1.2, "O4": -1.22}, "mean_basin_volumes_Å3": {"Ce": 14.9, "Pa": 15.1, "O": 12.9}}, "structure": {"cell": {"a": 3.866, "c": 31.362}, "sites": [["Ce", "3a", 0, 0, 0], ["Pa", "6c", 0, 0, 0.4334], ["O", "3b", 0, 0, 0.5], ["O", "6c", 0, 0, 0.0737], ["O", "6c", 0, 0, 0.2212], ["O", "6c", 0, 0, 0.3588]], "relaxed_in": "r²SCAN", "starting_structure": "a calculated one from the Alexandria database"}, "ground_state": {"method": "r²SCAN", "program": "our DFT code", "energy_above_hull_meV_per_atom": 0, "magnetic_order": "none"}, "run_times": {"this_property": ["Our DFT code, r²SCAN single point with Bader charges (10 atoms, 432 k-points): 36 s on 4 vCPUs (Intel Xeon)."]}}